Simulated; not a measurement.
{"formula": "CsFe(CO3)2", "space_group": "R-3", "property": "band gap", "method": {"name": "HSE06, without phonons or spin–orbit coupling", "program": "dft", "known_error": "In our tests on 44 magnetic insulators of 3d metals, HSE06 missed the measured gap, mostly an edge of absorption, by 0.7 eV on average, and was usually too wide."}, "notes": ["Whether the gap is direct is judged in the zone of the magnetic cell, which is twice as large as the crystal's primitive cell and folds its bands.", "Excitations within a partly filled d shell can absorb light far below this gap.", "The remaining notes are on the crystal's structure and ground state.", "r²SCAN+U can choose the wrong magnetic order, or give one to a crystal that really has none."], "caution": "The crystal's structure or ground state is in some doubt; see the notes after the results.", "values": {"band_gap_eV": 3.52, "gap_type": "indirect", "least_direct_gap_eV": 3.6, "sizes_of_the_largest_moments_within_atomic_spheres_μB": {"Fe": 4.11}}, "structure": {"cell": {"a": 4.876, "c": 20.531}, "sites": [["Cs", "3a", 0, 0, 0], ["Fe", "3b", 0, 0, 0.5], ["C", "6c", 0, 0, 0.2212], ["O", "18f", 0.0453, 0.4386, 0.8898]], "relaxed_in": "r²SCAN+U (U = 2.5 eV on Fe)", "starting_structure": "a guess, made by putting other elements into another crystal's structure, and relaxing or resizing it with learned potentials"}, "ground_state": {"method": "r²SCAN+U", "program": "dft", "energy_above_hull_meV_per_atom": 0, "band_gap_eV": 2.4, "magnetic_order": "antiferromagnetic"}, "notes_on_the_results": {"notes": ["The remaining notes are on the crystal's structure and ground state.", "A non-collinear magnetic order, of which none was calculated, is likely to be lower."]}, "run_times": {"this_property": ["HSE06 single point with band energies (20 atoms, 30 k-points, bands at 8 k-points, spin-polarised): 83 s on 16 vCPUs (Intel Xeon)."]}}